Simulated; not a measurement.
{"formula": "FrYbCuS3", "space_group": "Cmcm", "property": "relaxed structure and formation energy", "method": {"name": "r²SCAN+rVV10", "program": "our DFT code", "known_error": "On compounds with a large volume per atom in our tests, it missed measured formation enthalpies by 0.06 eV per atom and volumes by 1.7% on average."}, "notes": ["The values with spin–orbit coupling rest on a further run, with no atom moved and the spins started along c. All the others leave it out. In our tests on six compounds, our DFT code and VASP differed by 0.01 eV per atom on average in the coupling's effect on the formation energy.", "The hull is built from a list of measured and predicted phases of these elements, in the same method. Most of those were relaxed by a learned potential and then loosely by DFT, which in a few left the potential's cell as it was.", "The states at the Fermi level are averaged over about 0.1 eV.", "A label such as S1 counts that element's sites, in the structure's order.", "Our list of phases has no other structure of this formula, so none was compared.", "Nearly all the compounds of Fr from which the hull is built are copies of like elements' compounds, so a missing competing phase is likelier than usual.", "r²SCAN binds trivalent Yb too weakly, by about 0.6 eV for each Yb atom beyond its usual error, and divalent YbCl₂ by 0.4, in our tests against measurement. It also puts Yb's filled 4f levels too high, which narrows the gap of a compound of divalent Yb or closes it.", "Francium has no stable isotope, so this crystal is radioactive.", "r²SCAN+rVV10 can give a metal moments that are too large, or that the real one lacks, and can choose the wrong order."], "caution": "Some of these results are doubtful; see the notes after them.", "values": {"formation_energy_eV_per_atom": -1.359, "energy_above_hull_meV_per_atom": 18, "band_gap_eV": 0.0, "states_at_fermi_level_per_eV_per_atom": 0.5, "unenhanced_sommerfeld_coefficient_mJ_per_K2_per_mol_of_atoms": 1.18, "density_g_per_cm3": 5.92, "volume_Å3_per_atom": 25.98, "magnetic_order": "antiferromagnetic", "kind_of_order_is_decided_in_this_method": false, "net_moment_μB_per_formula_unit": 0.0, "formation_energy_with_spin_orbit_eV_per_atom": -1.377, "band_gap_with_spin_orbit_eV": 0.0, "states_at_fermi_level_with_spin_orbit_per_eV_per_atom": 0.62, "dimensions_of_bonding": 3, "is_polar": false, "nearest_neighbours_Å": {"Cu–S": 2.26, "Yb–S": 2.66, "Fr–S": 3.6}, "neighbours": {"Fr": "8 S (2 at 3.60, 4 at 3.62 and 2 at 3.70 Å)", "Yb": "6 S (2 at 2.66 and 4 at 2.70 Å) [YbS₆ octahedron, angles 86 to 94°]", "Cu": "4 S (2 at 2.26 and 2 at 2.33 Å) [CuS₄ tetrahedron, angles 105 to 124°]", "S1": "2 Cu at 2.33 Å (114° apart), 2 Yb at 2.66 Å and 2 Fr at 3.60 Å", "S2": "1 Cu at 2.26 Å, 2 Yb at 2.70 Å and 3 Fr (2 at 3.62 and 1 at 3.70 Å)"}, "shortest_distances_of_other_pairs_Å": {"Yb–Cu": 3.33, "Fr–Cu": 3.89, "Fr–Fr": 3.92, "Yb–Yb": 3.92, "Cu–Cu": 3.92}, "lowest_mixture_of_other_formulas": [{"formula": "FrYb3S4", "space_group": "P6_3/mmc", "share_of_atoms": 0.444, "formation_energy_eV_per_atom": -2.271, "structure_is_by_analogy": true}, {"formula": "FrCu3S3", "space_group": "Pm-3n", "share_of_atoms": 0.389, "formation_energy_eV_per_atom": -0.59, "structure_is_by_analogy": true}, {"formula": "Fr2S5", "space_group": "P2_12_12_1", "share_of_atoms": 0.097, "formation_energy_eV_per_atom": -0.735, "structure_is_by_analogy": true}, {"formula": "Fr2S3", "space_group": "Cmc2_1", "share_of_atoms": 0.069, "formation_energy_eV_per_atom": -0.96, "structure_is_by_analogy": true}], "energy_above_that_mixture_meV_per_atom": 18}, "structure": {"cell": {"a": 3.918, "b": 15.3, "c": 10.401}, "sites": [["Fr", "4c", 0, 0.2649, 0.25], ["Yb", "4a", 0, 0, 0], ["Cu", "4c", 0, 0.545, 0.25], ["S", "4c", 0, 0.9621, 0.25], ["S", "8f", 0, 0.3855, 0.5582]], "relaxed_in": "r²SCAN+rVV10", "before_relaxation": {"source": "a guess, made by putting other elements into another crystal's structure, with its cell estimated from like compounds, by learned potentials and a fit to DFT's volumes", "space_group": "Cmcm", "cell": {"a": 3.947, "b": 15.474, "c": 10.516}, "sites": [["Fr", "4c", 0, 0.262, 0.25], ["Yb", "4a", 0, 0, 0], ["Cu", "4c", 0, 0.5397, 0.25], ["S", "4c", 0, 0.9572, 0.25], ["S", "8f", 0, 0.3864, 0.5611]]}}, "notes_on_the_results": {"notes": ["DFT reaches this structure both by itself and after a learned potential has taken the relaxation's first steps. No distortion of lower symmetry was looked for, except any that an order of spins or orbitals brings, so the crystal may be unstable against one.", "Through its 6 S, Yb shares edges with 2 Yb and 4 Cu, and corners with 2 Yb (Yb–S–Yb 155°). Through its 4 S, Cu shares edges with 4 Yb, and corners with 2 Cu (Cu–S–Cu 114°). That count leaves out Fr.", "The formation energy is relative to bcc Fr (a calculated form, as the solid has never been made), fcc Yb, fcc Cu and orthorhombic S₈.", "The relaxed crystal is itself among the listed phases, one built by analogy with a form of CsCeCuS₃.", "The magnetic order is undecided, since the lowest states are too close to rank with confidence.", "With an open 4f shell on Yb, the crystal may really have a gap: in our tests r²SCAN left none in NaYbS₂, to which HSE06 gave 2.2 eV."]}, "run_times": {"relaxation_and_ground_state": ["The learned potential PET-MAD, first guess at the structure, which DFT may not use (12 atoms): 12 s on 4 vCPUs (AMD EPYC).", "Our DFT code, r²SCAN+rVV10 single point, 3 runs (12 atoms): from 69 s (120 k-points, light settings) to 4.8 min (48 k-points, spin-polarised) on 4 vCPUs (Intel Xeon), summing to 10 min.", "Our DFT code, r²SCAN+rVV10 single point, 14 runs (spin-polarised): from 56 s (12 atoms, 120 k-points, light settings) to 5.7 min (24 atoms, 72 k-points, light settings) on 16 vCPUs (Intel Xeon), summing to 33 min.", "Our DFT code, r²SCAN+rVV10 relaxation, 3 runs (12 atoms, spin-polarised): from 99 s (81 k-points, 4 steps) to 4.1 min (120 k-points, 8 steps) on 16 vCPUs, summing to 7.9 min.", "Our DFT code, r²SCAN+rVV10 single point with band energies (24 atoms, 160 k-points, bands at 108 k-points, spin-polarised): 7.7 min on 16 vCPUs (Intel Xeon).", "Our DFT code, r²SCAN+rVV10 single point with density of states (24 atoms, 32 k-points, 256-point k-mesh for the density of states, spin-polarised): 2.7 min on 16 vCPUs (Intel Xeon).", "Our DFT code, r²SCAN+rVV10+SOC single point with density of states, with its SCF unconverged (24 atoms, 32 k-points, 256-point k-mesh for the density of states): 39 min on 16 vCPUs (Intel Xeon).", "Our DFT code, r²SCAN+rVV10+SOC single point with density of states (24 atoms, 32 k-points, 256-point k-mesh for the density of states): 38 min on 32 vCPUs (Intel Xeon).", "Together these used 45 vCPU-hours."]}}